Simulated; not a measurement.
{"material": "amorphous SiO₂/largely crystalline HfO₂ with an oxide layer of 50% Lu and 50% Y", "family": "dipole layers between amorphous silica and largely crystalline hafnia", "design": {"dopant": "Lu", "codopant": "Y", "share": 50}, "added_cations_1e14_per_cm2": {"Lu": 3.63, "Y": 3.63}, "method": "Learned potentials made this structure. NEP89 quenched the two films, and PET-MAD relaxed them, and then, with every mass set to 25 u, melted the middle of the stack at 5000 K, held it at 3200 K for 4.5 ps, cooled it to 1400 K in 9 ps and then to 100 K, and relaxed it. r²SCAN at 500 eV (PAW, Γ point, dipole correction) then relaxed it for up to 12 steps, towards 0.12 eV/Å. Atoms tagged 0 stayed where the potentials put them, and those tagged 2 moved as one body. The undoped stacks' and crystalline oxides' values were calculated beforehand in the DFT code, with the same PAW files. A threshold shift is the vacuum step of a blank, which is the same stack with a layer of HfO₂, less this stack's.", "check_against_measurements": "This method missed its check: for six elements, differences between mean shifts were 0.32 V off, where 0.25 was allowed and predicting no change gives 0.44. That supports a large change's direction, and not its size. The other quantities are unchecked. No measured shift was compared for Lu. Measured with Y alone, in other stacks: −0.14 V for 0.1 nm of its oxide, and −0.22 V for 0.7 nm (Zheng et al., IEEE Transactions on Electron Devices, 2022).", "limits": "There is no silicon channel, gate metal or fixed charge, and the layer was put at the interface by hand. The potentials have no explicit long-range electrostatics. PET-MAD's energies favour large dipoles more than r²SCAN's do, so it probably exaggerates differences between layers. The slab's free faces can set its gap. The melt's height is fixed by an assumed volume for each oxide, which the added thickness mostly repeats.", "note": "This is one small glass. Its step scatters from glass to glass by 0.6 to 1.2 V, depending on the layer, so only the mean of many is a prediction. A state's shares are as the DFT code divides it among the atoms, and another division would give other shares.", "zero_of_the_shifts": "The blank only adds HfO₂ to HfO₂, which should shift nothing, yet its vacuum step lies 0.26 ± 0.05 V from that of the stack with no layer, for an unknown cause. So the zero of these shifts is unsure by about that much, and those from the blank were mostly more negative than the measured ones.", "threshold_shift_of_all_cells_V": {"mean": -0.373, "standard_error": 0.077, "cells": 128, "mean_from_the_stack_with_no_layer": -0.108}, "r2SCAN": {"vacuum_step_hafnia_less_silica_eV": -0.701, "slab_gap_eV": 4.474, "highest_filled_state_shares": {"O": 0.95, "Si": 0.0, "Hf": 0.04, "Lu": 0.0, "Y": 0.0}, "lowest_empty_state_shares": {"O": 0.66, "Si": 0.13, "Hf": 0.02, "Lu": 0.16, "Y": 0.03}, "threshold_shift_V": -0.325, "largest_force_left_eV_per_angstrom": 0.138, "dopants": {"Lu": {"effective_coordination_number": 5.13, "oxygen_bond_angstrom": 2.227, "share_of_its_oxygens_on_Si": 0.75, "share_of_its_oxygens_on_Hf": 0.31}, "Y": {"effective_coordination_number": 5.0, "oxygen_bond_angstrom": 2.265, "share_of_its_oxygens_on_Si": 0.41, "share_of_its_oxygens_on_Hf": 0.64}}, "Si_O_Si_bridges": 39, "oxygens_on_one_Si": 18, "O_O_bonds": 0}, "structure_from_the_learned_potentials": {"cell_angstrom": [10.5, 10.5, 29.0], "elements": "O Si O Si O O O O O O Si O Si O O O O Si O Si O O O Si O O Si O O O O Si Si Si O O Si O Si O O O O O O O Si Si Si O Si O Si Si O Si O O O O Si O Si Si O O O O O O Si O O Hf O O O O O O O Hf O O Hf O O Hf Hf Hf Hf O O O O O Hf O O O O O Hf O Hf Hf Hf O Hf O Hf Hf O O O Hf O Hf Hf O O O O Hf O O O O O O Hf O O Hf O O Hf O O Hf Hf O O O O O Lu O O O Lu O Lu O Y Lu Y O O Y O Y O O", "tags": "10001100010110110101101110011001111100011100111000100111100001000000010011211212221112221112221121211221212112211211211221221222211222112112221111111111111111111111", "positions_angstrom": [[1.484, 3.749, 9.636], [8.499, 0.38, 6.395], [6.005, 5.307, 7.987], [9.253, 5.872, 6.93], [9.332, 2.843, 10.942], [6.886, 3.624, 9.904], [2.183, 1.842, 8.176], [8.112, 10.235, 7.838], [0.698, 2.908, 6.255], [6.219, 8.898, 9.188], [9.8, 2.844, 7.102], [8.307, 7.96, 10.473], [1.04, 2.186, 9.293], [5.594, 0.103, 7.369], [2.87, 3.235, 11.775], [1.438, 1.29, 10.606], [1.512, 9.627, 7.844], [6.686, 8.347, 10.622], [10.091, 1.973, 8.439], [9.205, 6.761, 9.773], [4.264, 4.155, 9.666], [7.318, 10.379, 5.383], [6.91, 0.821, 9.844], [2.821, 4.242, 10.435], [6.897, 1.64, 12.408], [7.854, 5.862, 6.098], [1.434, 7.113, 6.081], [0.54, 9.927, 16.26], [2.61, 8.14, 9.839], [1.994, 0.681, 5.815], [9.397, 4.352, 7.469], [2.186, 1.632, 12.045], [9.611, 10.098, 15.518], [3.396, 3.619, 15.985], [6.617, 9.568, 11.695], [3.261, 0.633, 12.682], [5.011, 2.874, 6.18], [5.503, 6.865, 5.88], [4.252, 7.87, 5.888], [8.941, 0.158, 11.805], [0.198, 7.077, 10.246], [9.394, 8.958, 14.405], [9.069, 6.907, 8.194], [4.816, 9.271, 5.172], [1.325, 7.925, 12.274], [2.444, 5.736, 11.04], [8.182, 3.934, 10.858], [2.5, 8.381, 8.236], [2.096, 2.129, 6.571], [8.59, 2.023, 6.373], [1.712, 7.232, 10.892], [5.71, 4.23, 5.599], [5.738, 3.947, 8.864], [6.292, 6.92, 12.964], [8.718, 5.37, 10.328], [7.391, 0.505, 11.404], [7.961, 6.972, 13.074], [1.685, 7.072, 7.7], [0.053, 6.23, 5.962], [9.991, 10.393, 6.089], [1.025, 9.971, 6.314], [7.664, 4.074, 12.388], [6.66, 10.376, 8.55], [6.28, 5.552, 6.386], [3.852, 8.416, 7.354], [5.303, 1.534, 5.298], [3.381, 3.003, 6.146], [5.571, 2.79, 7.725], [1.128, 8.597, 5.486], [9.787, 0.428, 18.344], [5.718, 0.02, 5.746], [2.946, 6.941, 5.395], [10.004, 4.342, 13.85], [8.192, 9.539, 18.635], [6.42, 9.39, 22.008], [6.466, 5.559, 18.256], [1.489, 8.004, 19.258], [6.418, 4.143, 22.01], [9.224, 1.09, 14.966], [8.171, 3.817, 23.82], [8.17, 9.068, 23.821], [4.668, 5.258, 22.303], [4.816, 9.313, 16.174], [1.319, 2.738, 19.559], [9.95, 1.84, 19.706], [9.919, 9.391, 22.005], [1.176, 1.375, 23.768], [8.168, 0.006, 22.295], [8.189, 4.342, 18.546], [2.954, 1.504, 19.6], [8.181, 5.142, 14.213], [9.922, 1.417, 21.814], [4.67, 1.375, 23.767], [2.916, 4.144, 22.01], [6.454, 0.41, 18.126], [4.749, 5.54, 20.185], [4.67, 0.005, 22.296], [4.723, 0.266, 20.091], [1.167, 3.815, 23.828], [8.19, 5.562, 20.185], [3.043, 5.425, 18.237], [6.419, 6.667, 21.818], [2.918, 7.921, 23.4], [6.615, 3.009, 17.97], [2.918, 2.668, 23.395], [4.804, 4.312, 18.307], [9.919, 2.671, 23.396], [9.817, 8.399, 18.246], [0.941, 9.703, 18.239], [1.165, 9.068, 23.822], [1.169, 5.256, 22.303], [9.958, 6.921, 19.663], [5.721, 8.171, 13.868], [2.922, 1.421, 21.808], [8.15, 2.889, 20.026], [2.919, 6.687, 19.74], [4.665, 3.815, 23.824], [6.396, 6.945, 19.691], [4.817, 9.603, 18.141], [9.922, 4.14, 22.009], [8.162, 1.378, 23.765], [1.123, 5.592, 20.168], [1.175, 6.628, 23.772], [1.168, 0.007, 22.295], [8.128, 8.048, 20.042], [2.924, 6.671, 21.816], [2.918, 9.396, 22.013], [9.919, 6.667, 21.818], [8.171, 6.627, 23.774], [7.972, 6.187, 15.83], [6.415, 1.726, 19.717], [6.417, 1.418, 21.809], [4.67, 9.065, 23.821], [6.42, 7.919, 23.4], [1.172, 0.267, 20.112], [9.679, 3.058, 17.996], [9.919, 7.923, 23.397], [4.5, 7.991, 19.356], [6.598, 8.306, 18.026], [6.417, 2.67, 23.393], [8.171, 5.257, 22.3], [4.669, 6.624, 23.778], [8.067, 0.332, 20.204], [4.614, 2.79, 19.715], [5.941, 5.484, 13.608], [7.463, 3.344, 14.869], [1.582, 3.992, 13.741], [2.92, 10.489, 18.158], [3.258, 2.81, 17.441], [0.98, 2.076, 13.075], [4.612, 10.11, 14.144], [5.917, 7.126, 11.354], [9.192, 2.256, 13.032], [4.724, 4.489, 16.283], [6.972, 8.025, 15.809], [5.752, 3.108, 13.616], [7.319, 1.586, 16.206], [8.223, 9.83, 16.466], [5.722, 1.2, 14.821], [1.09, 4.303, 18.005], [9.798, 5.633, 18.168], [9.661, 8.577, 12.395], [1.887, 4.312, 15.833], [3.578, 3.087, 14.447]]}, "structure_after_r2SCAN": {"cell_angstrom": [10.5, 10.5, 29.0], "elements": "O Si O Si O O O O O O Si O Si O O O O Si O Si O O O Si O O Si O O O O Si Si Si O O Si O Si O O O O O O O Si Si Si O Si O Si Si O Si O O O O Si O Si Si O O O O O O Si O O Hf O O O O O O O Hf O O Hf O O Hf Hf Hf Hf O O O O O Hf O O O O O Hf O Hf Hf Hf O Hf O Hf Hf O O O Hf O Hf Hf O O O O Hf O O O O O O Hf O O Hf O O Hf O O Hf Hf O O O O O Lu O O O Lu O Lu O Y Lu Y O O Y O Y O O", "tags": "10001100010110110101101110011001111100011100111000100111100001000000010011211212221112221112221121211221212112211211211221221222211222112112221111111111111111111111", "positions_angstrom": [[1.486, 3.794, 9.571], [8.499, 0.38, 6.395], [6.005, 5.307, 7.987], [9.253, 5.872, 6.93], [9.369, 3.008, 10.864], [6.886, 3.666, 9.904], [2.183, 1.842, 8.176], [8.112, 10.235, 7.838], [0.698, 2.908, 6.255], [6.196, 8.932, 9.213], [9.8, 2.844, 7.102], [8.326, 8.092, 10.451], [1.036, 2.216, 9.285], [5.594, 0.103, 7.369], [2.932, 3.299, 11.69], [1.437, 1.363, 10.625], [1.512, 9.627, 7.844], [6.709, 8.462, 10.658], [10.091, 1.973, 8.439], [9.205, 6.874, 9.77], [4.262, 4.215, 9.615], [7.318, 10.379, 5.383], [6.905, 0.879, 9.796], [2.822, 4.282, 10.364], [6.882, 1.804, 12.309], [7.854, 5.862, 6.098], [1.434, 7.113, 6.081], [0.537, 10.403, 16.124], [2.644, 8.146, 9.834], [1.994, 0.681, 5.815], [9.397, 4.352, 7.469], [2.198, 1.776, 12.046], [9.596, 10.343, 15.394], [3.407, 4.252, 15.798], [6.661, 9.705, 11.702], [3.265, 0.789, 12.7], [5.011, 2.874, 6.18], [5.503, 6.865, 5.88], [4.252, 7.87, 5.888], [8.97, 0.338, 11.747], [0.21, 7.17, 10.223], [9.633, 9.188, 14.298], [9.069, 6.907, 8.194], [4.816, 9.271, 5.172], [1.37, 7.938, 12.276], [2.406, 5.747, 11.036], [8.187, 4.061, 10.815], [2.5, 8.381, 8.236], [2.096, 2.129, 6.571], [8.59, 2.023, 6.373], [1.722, 7.271, 10.883], [5.71, 4.23, 5.599], [5.738, 3.947, 8.864], [6.371, 7.15, 13.037], [8.663, 5.509, 10.307], [7.416, 0.646, 11.361], [8.04, 7.202, 13.091], [1.685, 7.072, 7.7], [0.053, 6.23, 5.962], [9.991, 10.393, 6.089], [1.025, 9.971, 6.314], [7.687, 4.245, 12.339], [6.66, 10.376, 8.55], [6.28, 5.552, 6.386], [3.852, 8.416, 7.354], [5.303, 1.534, 5.298], [3.381, 3.003, 6.146], [5.571, 2.79, 7.725], [1.128, 8.597, 5.486], [9.658, 1.226, 18.012], [5.718, 0.02, 5.746], [2.946, 6.941, 5.395], [10.054, 4.59, 13.684], [8.152, 10.264, 18.51], [6.368, 10.229, 21.792], [6.322, 6.514, 17.892], [1.524, 8.801, 19.034], [6.365, 4.982, 21.793], [9.179, 1.312, 14.799], [8.118, 4.656, 23.604], [8.117, 9.908, 23.605], [4.615, 6.096, 22.087], [4.688, 9.704, 16.142], [1.247, 3.532, 19.271], [9.857, 2.632, 19.422], [9.866, 10.23, 21.788], [1.124, 2.214, 23.552], [8.116, 0.845, 22.079], [8.153, 5.193, 18.076], [2.914, 2.339, 19.369], [8.266, 5.37, 14.157], [9.869, 2.256, 21.598], [4.618, 2.214, 23.551], [2.864, 4.983, 21.794], [6.425, 1.142, 17.947], [4.729, 6.314, 19.958], [4.618, 0.844, 22.08], [4.669, 1.086, 19.882], [1.115, 4.654, 23.612], [8.091, 6.348, 19.855], [2.982, 6.191, 18.021], [6.367, 7.506, 21.602], [2.866, 8.76, 23.183], [6.516, 3.831, 17.747], [2.866, 3.507, 23.179], [4.756, 5.092, 18.1], [9.867, 3.51, 23.18], [9.81, 9.198, 18.217], [0.918, 10.48, 18.078], [1.112, 9.907, 23.606], [1.116, 6.095, 22.086], [9.915, 7.663, 19.492], [5.806, 8.358, 13.988], [2.869, 2.26, 21.591], [8.116, 3.709, 19.695], [2.87, 7.456, 19.528], [4.612, 4.654, 23.607], [6.349, 7.722, 19.542], [4.738, 10.353, 18.032], [9.87, 4.979, 21.793], [8.11, 2.217, 23.549], [1.078, 6.392, 19.977], [1.123, 7.467, 23.555], [1.115, 0.846, 22.078], [8.078, 8.84, 19.94], [2.871, 7.51, 21.599], [2.865, 10.234, 21.797], [9.866, 7.506, 21.602], [8.118, 7.466, 23.557], [8.032, 6.188, 15.952], [6.39, 2.562, 19.487], [6.365, 2.257, 21.593], [4.618, 9.904, 23.605], [6.368, 8.758, 23.184], [1.069, 1.098, 19.886], [9.622, 3.859, 17.667], [9.867, 8.762, 23.181], [4.433, 8.789, 19.261], [6.522, 9.092, 17.995], [6.365, 3.509, 23.177], [8.118, 6.096, 22.084], [4.617, 7.463, 23.561], [8.054, 1.164, 19.994], [4.574, 3.603, 19.542], [6.065, 5.699, 13.651], [7.545, 3.589, 14.735], [1.638, 4.343, 13.507], [2.878, 11.289, 17.969], [3.295, 3.523, 17.292], [1.022, 2.327, 13.043], [4.716, 10.377, 14.136], [5.933, 7.287, 11.441], [9.253, 2.471, 12.97], [4.611, 5.284, 16.077], [6.737, 8.032, 16.076], [5.808, 3.338, 13.507], [7.434, 1.95, 16.089], [8.188, 10.049, 16.29], [5.76, 1.544, 14.772], [1.048, 5.078, 17.724], [9.83, 6.449, 17.945], [9.741, 8.768, 12.334], [1.876, 4.855, 15.57], [3.655, 3.569, 14.336]]}, "run_times": ["melt and quench of 2 cells with the learned potential PET-MAD, 64 runs (164 atoms): 2,047 to 5,212 s each on 4 vCPUs (AMD EPYC, Intel Xeon).", "r²SCAN relaxation, 128 runs (164 atoms): 135 to 1,045 s each on 16 vCPUs (AMD EPYC, Intel Xeon).", "HSE06 single point, 4 runs (164 atoms): 810 to 1,024 s each on 16 vCPUs (Intel Xeon)."]}